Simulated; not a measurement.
{"formula": "GaAl3N4", "space_group": "P-43m", "property": "band gap", "method": {"name": "HSE06, without phonons or spin–orbit coupling, but for the values that name the coupling", "program": "dft"}, "caution": "The crystal's structure or ground state is in some doubt; see the notes after the results.", "values": {"band_gap_eV": 4.63, "gap_type": "direct", "valence_top_at": "Γ", "conduction_bottom_at": "Γ", "least_direct_gap_eV": 4.63, "band_gap_with_spin_orbit_eV": 4.62}, "measured": ["Measured on Al0.75Ga0.25N (alloy, wurtzite, P63mc): band gap 5.25 eV (film, 300 K, deep-UV photoluminescence).", "Measured on Al3GaN4 (alloy, P63mc): band gap 5.2 eV (film, doped, 295 K, photoluminescence)."], "structure": {"cell": {"a": 4.401}, "sites": [["Ga", "1a", 0, 0, 0], ["Al", "3c", 0, 0.5, 0.5], ["N", "4e", 0.2555, 0.2555, 0.2555]], "relaxed_in": "r²SCAN", "starting_structure": "a calculated one from the Open Quantum Materials Database"}, "ground_state": {"method": "r²SCAN", "program": "dft", "energy_above_hull_meV_per_atom": 20, "band_gap_eV": 4.0, "magnetic_order": "none"}, "notes_on_the_results": {"notes": ["The gap with spin–orbit coupling is HSE06's, less the 0.01 eV that the coupling takes from the gap in r²SCAN on this structure.", "The remaining notes are on the crystal's structure and ground state.", "Another structure of this formula, one from Alexandria in space group Pmn2_1, lies 18 meV per atom below the crystal."], "on_the_method": {"known_error": "In our tests on crystals other than halides to which it gave 4 to 6 eV, HSE06 missed 14 measured band gaps by 0.4 eV on average, nearly always too narrow, and 28 edges of absorption by as much, either way."}}, "run_times": {"this_property": ["HSE06 single point with band energies (8 atoms, 54 k-points, bands at 1 k-point): 7 s on 16 vCPUs (AMD EPYC).", "r²SCAN+SOC single point with band energies (8 atoms, 5×5×5 k-mesh, with a search for the band edges over many further k-points): 10 s on 16 vCPUs (AMD EPYC).", "Together these used 4.5 vCPU-minutes.", "Of these, the runs added for a study of the band edges with spin–orbit coupling (methods run: r²SCAN+SOC) used 2.7 vCPU-minutes.", "A calculation may also rest on runs that weren't added for it."]}}